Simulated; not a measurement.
{"formula": "In3AsTe3", "space_group": "Cm", "property": "Bader charges", "method": {"name": "r²SCAN+rVV10, with Bader's analysis of the density", "program": "our DFT code", "known_error": "In our tests on over 100 crystals, our DFT code's and VASP's mean charges of an element differed by 0.01 e in the median, and by about 0.3 e at most, in perchlorates, where our DFT code's match a calculation with all the electrons."}, "notes": ["A Bader charge is not an oxidation state: in a salt it's usually smaller, and in an alloy it also counts how the atoms share the space.", "Our own script averages the atoms' charges, and gives any maximum of the density on a bond between two like atoms of a non-metal or metalloid to those atoms.", "The values leave out spin–orbit coupling.", "The remaining notes are on the crystal's structure and ground state.", "The ground state's two gaps alone don't show whether spin–orbit coupling has inverted the bands."], "caution": "The crystal's structure or ground state is in some doubt; see the notes after the results.", "structure": {"cell": {"a": 14.464, "b": 4.342, "c": 7.576, "beta": 99.46}, "sites": [["In", "2a", 0, 0, 0], ["In", "2a", 0.2426, 0, 0.7737], ["In", "2a", 0.4944, 0, 0.5207], ["As", "2a", 0.4293, 0, 0.8245], ["Te", "2a", 0.1902, 0, 0.1024], ["Te", "2a", 0.6896, 0, 0.5344], ["Te", "2a", 0.9117, 0, 0.3128]], "relaxed_in": "r²SCAN+rVV10", "starting_structure": "a calculated one, made by putting other elements into a structure from the Materials Project or the Crystallography Open Database and relaxing it with the learned potential PET-OMat"}, "values": {"mean_charges_e": {"In": 0.8, "As": -0.81, "Te": -0.53}, "mean_basin_volumes_Å3": {"In": 24.3, "As": 33.0, "Te": 42.9}}, "ground_state": {"method": "r²SCAN+rVV10", "program": "our DFT code", "energy_above_hull_meV_per_atom": 8, "magnetic_order": "none"}, "notes_on_the_results": {"notes": ["The remaining notes are on the crystal's structure and ground state.", "In r²SCAN+rVV10, a gap as narrow as this crystal's is often half the real one, or less."]}, "run_times": {"this_property": ["Our DFT code, r²SCAN+rVV10 single point with Bader charges (7 atoms, 160 k-points): 29 s on 4 vCPUs (AMD EPYC)."]}}